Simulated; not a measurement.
{"formula": "C48H26S2", "space_group": "C2", "property": "orbital make-up of the electronic states", "method": {"name": "r²SCAN+rVV10, with Löwdin's projections of the states", "program": "our DFT code", "known_error": "In our tests on 61 crystals, our DFT code and VASP agreed within 0.05 eV on a centre and 1 point on a share nine times in ten, but another choice of orbitals often changes a share by 10 to 60% of itself, and typically moves a centre by 0.1 eV, or by 0.3 for an early metal's d and 0.7 for a metal's p."}, "notes": ["Our DFT code projects the states on free atoms' orbitals, made orthogonal by Löwdin's method, and our own script averages over energy, so counts and shares are approximate.", "A shell's centre is the mean energy of the middle 80% of its filled states, over all its element's atoms, and its marks are the means around their 10% and 90% points. Its count includes its share of the bonds, so a formally empty shell has one too.", "Energies are from the valence-band top, and states are counted down to −12 eV, or −17 for C 2p and S 3p. A shell may have gaps between its marks, so its centre is a mean and needn't be a level. Weight in a distant band can pull a mark far out, and the centre too.", "The shares of the highest filled and the lowest empty state are means over any states that are degenerate with them. Those within 0.3 eV can differ, since a flatter band nearby can outweigh that state.", "The rest of the states lies in shells that aren't named, such as most elements' outer s, or in no orbital, as between the atoms.", "The remaining notes are on the crystal's structure and ground state.", "In a crystal of molecules, the gap in r²SCAN+rVV10 was typically 35 to 45% narrower than by G₀W₀ in our tests."], "values": {"filled_shells": {"C 2p": {"electrons_per_atom": 3.1, "centre_eV": null, "lower_mark_eV": null, "upper_mark_eV": -1.4}, "H 1s": {"electrons_per_atom": 0.7, "centre_eV": -6.34, "lower_mark_eV": -10.2, "upper_mark_eV": -3.7}, "S 3p": {"electrons_per_atom": 3.8, "centre_eV": -4.07, "lower_mark_eV": -8.6, "upper_mark_eV": -1.6}}, "shares_within_0.3_eV_of_the_valence_band_top_percent": {"C 2p": 98, "the rest": 1}, "shares_within_0.3_eV_of_the_conduction_band_bottom_percent": {"C 2p": 87, "S 3p": 9, "the rest": 4}, "shares_of_the_highest_filled_state_percent": {"C 2p": 98, "S 3p": 1, "the rest": 1}, "shares_of_the_lowest_empty_state_percent": {"C 2p": 88, "S 3p": 8, "the rest": 4}}, "structure": {"cell": {"a": 12.089, "b": 12.427, "c": 11.379, "beta": 101.65}, "sites": [["C", "4c", 0.0017, 0, 0.2299], ["C", "4c", 0.0096, 0.3091, 0.3486], ["C", "4c", 0.0186, 0.9492, 0.3405], ["C", "4c", 0.039, 0.2528, 0.4571], ["C", "4c", 0.0396, 0.7108, 0.8586], ["C", "4c", 0.0573, 0.6002, 0.8633], ["C", "4c", 0.0852, 0.3131, 0.2676], ["C", "4c", 0.0969, 0.0447, 0.8375], ["C", "4c", 0.0961, 0.361, 0.6791], ["C", "4c", 0.1127, 0.7779, 0.9362], ["C", "4c", 0.1285, 0.9097, 0.3778], ["C", "4c", 0.145, 0.199, 0.4844], ["C", "4c", 0.1475, 0.5566, 0.9441], ["C", "4c", 0.1437, 0.5947, 0.463], ["C", "4c", 0.1789, 0.1393, 0.5913], ["C", "4c", 0.1739, 0.6518, 0.5681], ["C", "4c", 0.1816, 0.081, 0.901], ["C", "4c", 0.1877, 0.2629, 0.2943], ["C", "4c", 0.1914, 0.397, 0.6946], ["C", "4c", 0.197, 0.9293, 0.2957], ["C", "4c", 0.2034, 0.7354, 0.0169], ["C", "4c", 0.2206, 0.2047, 0.4027], ["C", "4c", 0.2184, 0.5884, 0.383], ["C", "4c", 0.2224, 0.624, 0.0213], ["H", "4c", 0.0009, 0.5474, 0.803], ["H", "4c", 0.0313, 0.7446, 0.2043], ["H", "4c", 0.0481, 0.9418, 0.6094], ["H", "4c", 0.0594, 0.3565, 0.1839], ["H", "4c", 0.0635, 0.5527, 0.4421], ["H", "4c", 0.0988, 0.8639, 0.9345], ["H", "4c", 0.1228, 0.135, 0.654], ["H", "4c", 0.1179, 0.6562, 0.6315], ["H", "4c", 0.1593, 0.8667, 0.4607], ["H", "4c", 0.1618, 0.4704, 0.9475], ["H", "4c", 0.1954, 0.5425, 0.3005], ["H", "4c", 0.2448, 0.266, 0.232], ["H", "4c", 0.2397, 0.2871, 0.9219], ["S", "4c", 0.1238, 0.9985, 0.1723]], "relaxed_in": "r²SCAN+rVV10", "starting_structure": "a measured one from the Crystallography Open Database"}, "ground_state": {"method": "r²SCAN+rVV10", "program": "our DFT code", "energy_above_hull_meV_per_atom": 275, "magnetic_order": "none"}, "notes_on_the_results": {"notes": ["Part of C 2p lies far down, among the s bands, which pull its lower mark down to −12.2 eV, and can pull its centre too, which comes out at −5.68 eV, so neither is given as a value."]}, "run_times": {"this_property": ["Our DFT code, r²SCAN+rVV10 single point with density of states (76 atoms, 3×3×3 k-mesh, 245-point k-mesh for the density of states): 6.3 min on 16 vCPUs (Intel Xeon)."]}}